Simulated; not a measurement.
{"material": "amorphous Ge₄₀Si₂₇Se₃₃", "family": "infrared chalcogenide glasses", "design": {"base": "Se", "second": "Si", "second_percent": 27, "third": "Ge", "third_percent": 40, "fourth": null, "fourth_percent": 0}, "nominal_atomic_percent": {"Ge": 40.0, "Se": 33.0, "Si": 27.0}, "method": "One cell of this glass, which learned potentials quenched from the melt and DFT then relaxed. One cell's values scatter about the glass's. The melts were cooled under a load, which was chosen to bring six trial glasses near their measured densities. So fast a quench leaves more disorder than a real glass has, and the composition may really crystallise or unmix. VASP then calculated the cells in r²SCAN+rVV10 at one k-point, without spin. A cell counts as relaxed if no force is over 0.15 eV/Å. A learned potential proposes how the ions follow a strain or a field, and directions in which it slides are pinned. That can leave one cell's modulus a fifth too high. The moduli are Voigt's averages, an upper bound. Neighbours are counted within 0.4 Å of the sum of their covalent radii but not across four-membered rings, and their means are over the atoms. The mean bond length averages each kind of bond's median. The formation energy is from the elements' crystals and molecules, whose runs had their own cutoff and k-meshes, with no correction. The electrons' responses are plain r²SCAN's. The spectrum is of independent electrons on a finer mesh, with the empty bands raised by HSE06's shift. Tauc's line is fitted where α is 100,000 to 400,000 per cm. The index is at 1550 nm, from that spectrum alone. The index leaves out the defects' absorption, below the Tauc gap or under 0.25 eV in r²SCAN. A nearly gapless cell's index can be a fifth from the others'.", "check_against_measurements": {"summary": "Against measurements on chalcogenide films and glasses, this method's mean error, and its root-mean-square error in a change, were: density 3% low and 4% (32 cases, and 1 with no value); Young's modulus 14% low and 20% (32 cases); index 7% high and 11% (18 cases); dielectric constant κ 4% high and 24% (8 cases, and 2 with no value); Tauc gap 22% low and 29% (27 cases). Over amorphous materials of all sorts, they were 1% high and 2% for 50 bond lengths, and 1% high and 13% for 53 coordination numbers. Between like materials the Tauc gap did no better than predicting no change. There were too few cases to judge dielectric constant κ. No formation energy or thermal conductivity was compared.", "properties": {"density": {"bar": "met", "least_change_taken_as_resolved": "10%"}, "Young's modulus": {"bar": "missed, with an error in a change of 20%, against a bar of 13% and 44% for predicting no change", "least_change_taken_as_resolved": "22%"}, "refractive index": {"bar": "missed, with an error in a change of 11%, against a bar of 3.5% and 22% for predicting no change", "least_change_taken_as_resolved": "13%"}, "mean bond length": {"bar": "missed, with an error in a change of 2.7% among films, against a bar of 2% and 22% for predicting no change", "least_change_taken_as_resolved": "4%"}, "mean coordination number": {"bar": "missed, with an error in a change of 13% (15% among films), against a bar of 10% and 69% for predicting no change", "least_change_taken_as_resolved": "17%"}}, "failed": {"Tauc gap, between like materials": "an error in a change of 29%, against a bar of 9% and 24% for predicting no change"}}, "atoms_in_the_cell": {"Ge": 40, "Se": 33, "Si": 27}, "density_g_per_cm3": 4.275, "youngs_modulus_gpa": 62.204, "mean_coordination": 3.34, "mean_bond_length_angstrom": 2.403, "formation_energy_ev_per_atom": -0.062, "static_dielectric_constant": 13.492, "refractive_index": 3.392, "tauc_gap_ev": 1.193, "bulk_modulus_gpa": 38.159, "shear_modulus_gpa": 25.321, "electronic_dielectric_constant": 10.6, "hse06_gap_between_levels_at_gamma_ev": 1.213, "failures": [], "structure_from_the_learned_potential": {"cubic_cell_side_angstrom": 13.472, "positions_angstrom": {"Ge": [[9.28, 7.123, 4.488], [2.736, 8.886, 7.451], [4.26, 2.898, 7.461], [11.572, 2.988, 8.87], [0.5, 3.48, 11.541], [6.746, 12.615, 6.601], [0.388, 6.056, 6.342], [5.539, 3.154, 11.164], [8.273, 12.114, 4.614], [7.39, 11.869, 12.008], [12.747, 1.137, 4.995], [9.37, 9.196, 12.631], [12.829, 1.964, 13.05], [6.953, 7.751, 4.667], [9.118, 3.627, 9.359], [8.931, 0.663, 3.445], [8.149, 5.07, 7.623], [2.555, 6.391, 7.568], [8.318, 0.593, 11.469], [5.829, 12.713, 1.882], [3.33, 6.849, 3.491], [6.636, 5.329, 11.723], [3.907, 13.382, 11.9], [3.53, 3.606, 9.756], [12.387, 12.087, 5.501], [4.046, 12.734, 3.623], [10.136, 12.975, 0.484], [5.952, 1.081, 8.134], [1.694, 7.139, 11.688], [2.506, 10.894, 2.941], [8.989, 1.71, 0.062], [11.757, 4.654, 6.796], [6.137, 6.506, 7.932], [5.382, 5.828, 4.501], [9.453, 5.21, 2.855], [7.312, 2.064, 9.856], [6.414, 8.721, 6.798], [5.268, 6.785, 10.209], [5.262, 11.804, 13.147], [7.554, 10.638, 7.873]], "Se": [[2.744, 12.808, 6.932], [11.664, 3.593, 0.906], [0.503, 10.33, 4.356], [1.223, 3.847, 3.185], [10.854, 7.495, 13.357], [10.671, 0.973, 6.622], [12.903, 10.233, 0.884], [13.401, 8.344, 10.682], [13.143, 11.46, 7.752], [10.477, 0.359, 10.359], [12.66, 8.064, 6.808], [6.017, 2.929, 2.422], [3.026, 9.857, 9.63], [8.132, 8.333, 10.787], [8.97, 5.116, 11.195], [11.039, 3.907, 4.439], [1.857, 2.026, 10.282], [1.092, 0.889, 0.911], [12.476, 4.822, 10.308], [0.133, 12.508, 11.219], [3.562, 4.931, 0.131], [4.765, 1.841, 12.989], [7.622, 3.257, 5.867], [9.942, 6.486, 6.857], [10.446, 9.127, 3.884], [3.155, 1.446, 3.943], [10.89, 10.456, 11.269], [7.307, 6.25, 0.419], [13.018, 6.835, 2.567], [9.904, 10.379, 7.63], [4.63, 13.046, 9.624], [11.05, 13.33, 2.649], [0.632, 2.173, 6.806]], "Si": [[2.703, 1.495, 6.193], [9.607, 2.229, 5.102], [4.575, 11.987, 5.843], [4.542, 5.218, 6.682], [8.635, 11.07, 0.484], [5.061, 9.158, 10.472], [7.183, 4.372, 3.713], [7.332, 1.165, 1.703], [1.351, 5.16, 13.016], [6.162, 9.062, 2.844], [4.387, 9.668, 5.992], [1.132, 5.979, 4.018], [2.728, 8.683, 13.27], [0.032, 4.851, 1.495], [3.962, 9.139, 3.762], [4.875, 9.456, 12.778], [0.659, 9.756, 6.672], [12.239, 9.084, 12.458], [7.071, 10.297, 10.197], [1.705, 12.759, 12.863], [11.742, 13.444, 12.222], [10.189, 10.871, 5.417], [3.008, 5.989, 9.914], [5.762, 7.88, 0.846], [7.378, 11.048, 2.563], [1.658, 10.642, 0.615], [3.633, 6.98, 1.169]]}}, "structure_relaxed_by_dft": {"cubic_cell_side_angstrom": 13.454, "positions_angstrom": {"Ge": [[9.259, 7.121, 4.466], [2.721, 8.887, 7.455], [4.248, 2.89, 7.433], [11.583, 2.937, 8.902], [0.496, 3.445, 11.544], [6.728, 12.619, 6.575], [0.387, 6.029, 6.377], [5.538, 3.147, 11.132], [8.266, 12.134, 4.591], [7.394, 11.846, 11.995], [12.745, 1.132, 4.948], [9.328, 9.165, 12.608], [12.805, 1.919, 13.041], [6.941, 7.767, 4.678], [9.134, 3.633, 9.336], [8.906, 0.722, 3.433], [8.153, 5.085, 7.604], [2.578, 6.398, 7.573], [8.298, 0.614, 11.468], [5.813, 12.718, 1.861], [3.3, 6.844, 3.503], [6.658, 5.299, 11.729], [3.88, 13.339, 11.824], [3.532, 3.592, 9.734], [12.378, 12.053, 5.494], [4.038, 12.716, 3.604], [10.122, 12.946, 0.497], [5.953, 1.101, 8.121], [1.676, 7.114, 11.664], [2.481, 10.895, 2.933], [9.002, 1.733, 0.064], [11.718, 4.658, 6.835], [6.161, 6.519, 7.942], [5.381, 5.837, 4.494], [9.463, 5.188, 2.852], [7.321, 2.075, 9.831], [6.401, 8.752, 6.814], [5.304, 6.793, 10.232], [5.243, 11.777, 13.117], [7.542, 10.673, 7.876]], "Se": [[2.683, 12.808, 6.887], [11.65, 3.564, 0.935], [0.487, 10.257, 4.361], [1.214, 3.851, 3.204], [10.833, 7.478, 13.358], [10.65, 0.968, 6.617], [12.908, 10.154, 0.882], [13.356, 8.316, 10.645], [13.119, 11.469, 7.788], [10.464, 0.38, 10.334], [12.613, 8.073, 6.805], [6.014, 2.96, 2.369], [2.974, 9.823, 9.66], [8.128, 8.304, 10.719], [9.009, 5.063, 11.249], [11.05, 3.897, 4.454], [1.871, 1.994, 10.276], [1.13, 0.861, 0.914], [12.488, 4.826, 10.287], [0.106, 12.466, 11.191], [3.559, 4.935, 0.094], [4.763, 1.811, 12.934], [7.58, 3.266, 5.857], [9.933, 6.51, 6.831], [10.423, 9.132, 3.834], [3.158, 1.456, 3.901], [10.848, 10.455, 11.252], [7.306, 6.24, 0.45], [12.94, 6.811, 2.613], [9.877, 10.293, 7.588], [4.779, 12.921, 9.594], [11.052, 13.351, 2.656], [0.627, 2.203, 6.784]], "Si": [[2.688, 1.511, 6.152], [9.585, 2.255, 5.123], [4.544, 11.994, 5.834], [4.578, 5.224, 6.682], [8.633, 11.05, 0.493], [5.049, 9.165, 10.444], [7.183, 4.363, 3.694], [7.323, 1.176, 1.667], [1.336, 5.149, 13.014], [6.159, 9.064, 2.831], [4.37, 9.684, 5.984], [1.094, 5.979, 4.054], [2.726, 8.66, 13.234], [0.022, 4.845, 1.504], [3.953, 9.146, 3.75], [4.875, 9.423, 12.765], [0.639, 9.762, 6.709], [12.208, 9.069, 12.421], [7.067, 10.292, 10.183], [1.693, 12.722, 12.817], [11.705, 13.391, 12.21], [10.159, 10.853, 5.389], [3.03, 5.981, 9.919], [5.745, 7.855, 0.857], [7.37, 11.045, 2.558], [1.674, 10.612, 0.593], [3.608, 6.972, 1.177]]}}, "run_times": ["melt and quench on a learned NEP in LAMMPS, and an anneal on PET-MAD-S 1.6, 6 runs (100 atoms): 963 to 1,608 s each on 4 vCPUs (AMD EPYC).", "r²SCAN+rVV10 relaxation in VASP, 6 runs (100 atoms): 253 to 1,063 s each on 16 vCPUs (AMD EPYC, Intel Xeon).", "r²SCAN response to a field in VASP, 4 runs (100 atoms): 1,010 to 2,305 s each on 16 vCPUs (AMD EPYC, Intel Xeon).", "r²SCAN+rVV10 force constants in VASP, 4 runs (100 atoms): 399 to 435 s each on 16 vCPUs (AMD EPYC).", "r²SCAN+rVV10 elastic constants in VASP, 6 runs (100 atoms): 454 to 1,036 s each on 16 vCPUs (AMD EPYC, Intel Xeon).", "HSE06 levels in VASP, 4 runs (100 atoms): 91 to 171 s each on 16 vCPUs (AMD EPYC, Intel Xeon).", "r²SCAN optical spectrum in VASP, 4 runs (100 atoms): 275 to 347 s each on 16 vCPUs (AMD EPYC, Intel Xeon)."]}